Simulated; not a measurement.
{"formula": "Ca3PtAl3Sn2", "space_group": "P-62m", "property": "orbital make-up of the electronic states", "method": {"name": "r²SCAN, with Löwdin's projections of the states", "program": "our DFT code", "known_error": "In our tests on 61 crystals, our DFT code and VASP agreed within 0.05 eV on a centre and 1 point on a share nine times in ten, but another choice of orbitals often changes a share by 10 to 60% of itself, and typically moves a centre by 0.1 eV, or by 0.3 for an early metal's d and 0.7 for a metal's p."}, "notes": ["Our DFT code projects the states on free atoms' orbitals, made orthogonal by Löwdin's method, and our own script averages over energy, so counts and shares are approximate.", "A shell's centre is the mean energy of the middle 80% of its filled states, over all its element's atoms, and its marks are the means around their 10% and 90% points. Its count includes its share of the bonds, so a formally empty shell has one too.", "Energies are from the Fermi level, and states are counted down to −12 eV, or −17 for Al 3p, Sn 5s and Sn 5p. A shell may have gaps between its marks, so its centre is a mean and needn't be a level. Weight in a distant band can pull a mark far out, and the centre too.", "Densities of states are of both spins, and are converged to about 5%, except beside narrow peaks and in dips. Those at the Fermi level are averaged over about 0.1 eV, so beside a steep edge they take in its tail.", "The rest of the states lies in shells that aren't named, such as most elements' outer s, or in no orbital, as between the atoms. Most metals' empty p shells aren't projected on, so their neighbours' counts and shares take in part of that weight.", "The empty d shell of Ca is projected on for the shares, and not for the counts.", "The d shell of Ca is wide enough to take in part of the neighbours' states, so its weight at the Fermi level can be too high.", "These states are calculated without spin–orbit coupling, which would split Pt 5d and Sn 5p."], "structure": {"cell": {"a": 7.258, "c": 4.439}, "sites": [["Ca", "3f", 0.4104, 0, 0], ["Pt", "1a", 0, 0, 0], ["Al", "3g", 0.7805, 0, 0.5], ["Sn", "2d", "1/3", "2/3", 0.5]], "relaxed_in": "r²SCAN", "starting_structure": "a calculated one from the Alexandria database"}, "values": {"filled_shells": {"Pt 5d": {"electrons_per_atom": 9.1, "centre_eV": -3.34, "lower_mark_eV": -4.6, "upper_mark_eV": -2.2}, "Al 3p": {"electrons_per_atom": 2.4, "centre_eV": -2.92, "lower_mark_eV": -7.3, "upper_mark_eV": -0.4}, "Sn 5s": {"electrons_per_atom": 1.5, "centre_eV": -7.21, "lower_mark_eV": -8.6, "upper_mark_eV": -3.3}, "Sn 5p": {"electrons_per_atom": 3.6, "centre_eV": -1.87, "lower_mark_eV": -4.6, "upper_mark_eV": -0.4}}, "states_at_the_fermi_level_per_eV_per_atom": 0.3, "mean_states_per_eV_per_atom_in_ranges_from_the_fermi_level": {"−1.5 to 0 eV": 0.53, "−0.3 to 0 eV": 0.55, "0 to 0.3 eV": 0.2, "0 to 1.5 eV": 0.24}, "shares_at_the_fermi_level_percent": {"Al 3p": 30, "Sn 5p": 28, "Ca 3d": 25, "Pt 5d": 3, "Sn 5s": 1, "the rest": 13}, "states_at_the_fermi_level_per_eV_per_atom_of_its_element": {"Ca 3d": 0.23, "Pt 5d": 0.08, "Al 3p": 0.27, "Sn 5s": 0.01, "Sn 5p": 0.38}}, "ground_state": {"method": "r²SCAN", "program": "our DFT code", "energy_above_hull_meV_per_atom": 82, "magnetic_order": "none"}, "notes_on_the_results": {"notes": ["Within 1.5 eV of the Fermi level the density of states, per eV and atom and averaged over about 0.1 eV, is highest (0.69) at −0.30 eV. Within 1.5 eV of the Fermi level it is lowest (0.063) at +0.70 eV."]}, "run_times": {"this_property": ["Our DFT code, r²SCAN single point with density of states, 2 runs (9 atoms, 288 k-points, 1,815-point k-mesh for the density of states): 17 s each on 16 vCPUs (AMD EPYC).", "Of these, the runs added for the analysis of the shells (methods run: r²SCAN) used 4.5 vCPU-minutes.", "Of these, the runs added for the analysis of the Fermi level (methods run: r²SCAN) used 4.5 vCPU-minutes.", "A calculation may also rest on runs that weren't added for it."]}}